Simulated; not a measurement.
{"formula": "KBeAsO4", "space_group": "I-4", "property": "Bader charges", "method": {"name": "r²SCAN, with Bader's analysis of the density", "program": "our DFT code", "known_error": "In our tests on over 100 crystals, our DFT code's and VASP's mean charges of an element differed by 0.01 e in the median, and by about 0.3 e at most, in perchlorates, where our DFT code's match a calculation with all the electrons."}, "notes": ["A Bader charge is not an oxidation state: in a salt it's usually smaller, and in an alloy it also counts how the atoms share the space.", "Our own script averages the atoms' charges, and gives any maximum of the density on a bond between two like atoms of a non-metal or metalloid to those atoms.", "The remaining notes are on the crystal's structure and ground state.", "The gap in r²SCAN is typically 20 to 30% too narrow, by our tests."], "caution": "The crystal's structure or ground state is in some doubt; see the notes after the results.", "values": {"mean_charges_e": {"K": 0.87, "Be": 1.77, "As": 2.9, "O": -1.39}, "mean_basin_volumes_Å3": {"K": 18.4, "Be": 1.4, "As": 7.8, "O": 16.7}}, "structure": {"cell": {"a": 5.197, "c": 7.205}, "sites": [["K", "2a", 0, 0, 0], ["Be", "2c", 0, 0.5, 0.25], ["As", "2b", 0, 0, 0.5], ["O", "8g", 0.0956, 0.2487, 0.3675]], "relaxed_in": "r²SCAN", "starting_structure": "a calculated one from the Alexandria database"}, "ground_state": {"method": "r²SCAN", "program": "our DFT code", "energy_above_hull_meV_per_atom": 14, "magnetic_order": "none"}, "notes_on_the_results": {"notes": ["The basins leave out 3% of the cell, where the density is under 0.001 electrons per bohr³.", "The remaining notes are on the crystal's structure and ground state.", "The crystal lies 14 meV per atom above another structure of this formula, one built by analogy with a form of KBePO₄, in space group Pna2_1."]}, "run_times": {"this_property": ["Our DFT code, r²SCAN single point with Bader charges (7 atoms, 7×7×7 k-mesh): 11 s on 4 vCPUs (Intel Xeon)."]}}